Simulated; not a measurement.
{"formula": "SmPtSn", "space_group": "Pnma", "property": "Bader charges", "method": {"name": "r²SCAN, with Bader's analysis of the density", "program": "our DFT code", "known_error": "In our tests on ten compounds of lanthanides with 4f in the core, our DFT code's charge on the lanthanide was 0.03 to 0.08 e higher than VASP's, and no other element's differed by more."}, "notes": ["A Bader charge is not an oxidation state: in a salt it's usually smaller, and in an alloy it also counts how the atoms share the space.", "Our own script averages the atoms' charges, and gives any maximum of the density on a bond between two like atoms of a non-metal or metalloid to those atoms.", "Electrons between the atoms, as in an electride, count as an atom's unless the density has a maximum there.", "The values leave out spin–orbit coupling.", "The remaining notes are on the crystal's structure and ground state.", "A real form can lie above another if it is made at high pressure or temperature. DFT can also misrank two forms, as r²SCAN puts rutile above anatase, and hcp Co above bcc.", "Sm is calculated as trivalent, with its 4f electrons held in the core, so their moment and levels are left out. Its PAW file is pslibrary's, regenerated with an added f projector that was set by agreement with VASP.", "The ground state's values with spin–orbit coupling are our DFT code's without it, plus the changes that VASP finds in r²SCAN, since our DFT code can't add it with our PAW files that hold 4f electrons in the core."], "structure": {"cell": {"a": 7.356, "b": 4.591, "c": 8.026}, "sites": [["Sm", "4c", 0.012, 0.25, 0.1961], ["Pt", "4c", 0.288, 0.25, 0.9098], ["Sn", "4c", 0.1773, 0.25, 0.5845]], "relaxed_in": "r²SCAN", "starting_structure": "a calculated one from the Materials Project"}, "values": {"mean_charges_e": {"Sm": 1.61, "Pt": -1.66, "Sn": 0.05}, "mean_basin_volumes_Å3": {"Sm": 18.7, "Pt": 27.1, "Sn": 21.9}}, "ground_state": {"method": "r²SCAN", "program": "our DFT code", "energy_above_hull_meV_per_atom": 9, "magnetic_order_without_4f_moments": "none"}, "notes_on_the_results": {"notes": ["The remaining notes are on the crystal's structure and ground state.", "The crystal lies 9 meV per atom above another structure of this formula, one from the Materials Project in space group P-62m."]}, "run_times": {"this_property": ["Our DFT code, r²SCAN single point with Bader charges (12 atoms, 320 k-points): 72 s on 4 vCPUs (AMD EPYC)."]}}